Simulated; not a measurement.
{"formula": "Li3AlF6", "space_group": "Pna2_1", "property": "point defect", "of": {"defect": "Li vacancy", "site": ["Li", "4a", 0.1253, 0.6452, 0.4892]}, "method": {"name": "HSE06 supercell at one k-point, with the atoms held where r²SCAN left them after a search in PBEsol, and corrected for its size", "program": "VASP 6.6.1, with our DFT code for the band gap and the permittivities, and pydefect 0.10.1 for the correction", "known_error": "This sort of defect wasn't checked systematically, but donors' levels deeper than 0.1 eV were 0.3 eV from measured ones on average, and anion vacancies' 0.5 eV; it binds localised holes less deeply than our study in r²SCAN, by up to 2 eV in the widest gaps."}, "notes": ["The remaining notes are on the crystal's structure and ground state.", "The gap of a halide in r²SCAN is typically 25 to 35% too narrow, by our tests."], "caution": "Some of these results are doubtful; see the notes after them.", "values": {"host_band_gap_eV": 10.7, "stable_charges": [0, -1], "further_charges_may_be_stable": true, "transition_levels": [{"charges": "0/-1", "above_valence_band_eV": 0.93, "below_conduction_band_eV": 9.77}]}, "structure": {"cell": {"a": 9.433, "b": 8.188, "c": 4.853}, "sites": [["Li", "4a", 0.1041, 0.0474, 0], ["Li", "4a", 0.1253, 0.6452, 0.4892], ["Li", "4a", 0.1464, 0.4517, 0.994], ["Al", "4a", 0.1285, 0.2597, 0.496], ["F", "4a", 0.0127, 0.4101, 0.6645], ["F", "4a", 0.0241, 0.257, 0.1847], ["F", "4a", 0.0279, 0.0971, 0.6445], ["F", "4a", 0.2255, 0.4334, 0.356], ["F", "4a", 0.237, 0.2659, 0.8009], ["F", "4a", 0.2458, 0.1173, 0.3221]], "relaxed_in": "r²SCAN", "starting_structure": "a calculated one from the Materials Project"}, "ground_state": {"method": "r²SCAN", "program": "our DFT code", "energy_above_hull_meV_per_atom": 0, "magnetic_order": "none"}, "notes_on_the_results": {"notes": ["Charges from +3 to −1 were calculated, in a supercell of 80 atoms whose images lie 9.5 Å apart. There, at one mean-value k-point, away from Γ, VASP relaxed 15 defect structures with PBEsol, and then, with r²SCAN, the best at each charge that the defect held. A relaxation stops, often at its first step in the second functional, once it is predicted to gain under 4 meV more in the first or 8 meV in the second, and that gain is counted. One that runs out of steps may have up to 50 meV left. The size correction (after Kumagai and Oba) uses a static permittivity of 6.8 to 7.7 by axis. Of three sites it is on the one that is lowest at a charge of −1, by 0.01 and 0.32 eV in PBEsol. Its other charges were started only there, and on another site its levels may differ.", "VASP then ran HSE06 on two of the defect's structures and on the perfect cell, with the atoms held. Those are the states that were stable in r²SCAN or might become so, and the hybrid hasn't tested any other charge. The valence-band top is the perfect cell's highest level, moved by r²SCAN's step from its k-point to the true top, and the gap of 10.7 eV is HSE06's by our DFT code.", "As the Fermi level rises through the gap, the defect's charge goes from 0 to −1. (0/−1) lies 0.93 eV above the valence-band top and 9.77 eV below the conduction-band bottom. No positive state was found to be stable in the gap (but no starting structure put a second hole into the first one's distortion).", "Counting from the valence-band top, the study from r²SCAN's energies, in the same gap, has (0/−1) at 3.01 eV. That study's energy at a charge of 0 isn't plain r²SCAN's, whose self-interaction tends to spread a carrier. The trapped hole's energy is taken from its orbital, as calculated in the same structure without that carrier.", "At a charge of −1, its 5 nearest F (at first 1.87 to 2.09 Å away) move about 0.1 Å outwards. At a charge of 0, with one unpaired electron and 83% of the atoms' spin on one F, its 5 nearest F (at first 1.87 to 2.09 Å away) move by up to 0.2 Å outwards and 0.1 Å inwards.", "With self-interaction taken out, the study in r²SCAN traps a hole 3.01 eV from the valence-band top, at a charge of 0. Methods can differ by half an eV or more on such a carrier, even on one structure.", "HSE06 often makes so wide a gap too narrow, by a few tenths of an eV or, in the widest, by over 2 eV, so levels may lie further from one edge or both than is given, and one just inside the true gap may be missed.", "Another form of this crystal is 2 meV per atom lower, so this one may be unstable to a distortion that this supercell can't hold."]}, "run_times": {"this_property": ["Our DFT code, r²SCAN single point (40 atoms, 45 k-points): 24 s on 4 vCPUs (Intel Xeon).", "Our DFT code, HSE06 single point (40 atoms, 16 k-points): 1.8 min on 16 vCPUs (AMD EPYC).", "Our DFT code, r²SCAN single point with band energies (40 atoms, 54 k-points, bands at 4 k-points): 10 s on 16 vCPUs (AMD EPYC).", "Our DFT code, r²SCAN DFPT Γ-point phonons, permittivity and Born charges with their ground state (40 atoms, 45 k-points, further k-points of its own for the field's response): 2.6 min on 16 vCPUs (AMD EPYC).", "pydefect, finite-size charge corrections, 24 runs: 2 to 4 s each on 4 vCPUs, summing to 52 s.", "Its runs, timed or not, include those on the perfect crystal, and the semilocal search for the defect's structures."]}}